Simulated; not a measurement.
{"material": "amorphous Ga₂O₃ on GaSb", "family": "amorphous insulators on silicon, germanium and other cubic channels", "design": {"channel": "GaSb", "host": "Ga", "guest": null, "share": 0.3, "nitrogen": 0}, "what": "one periodic stack of amorphous Ga₂O₃ and GaSb(001), with two interfaces", "formula": "Ga122O123Sb40", "method": "A stack is periodic, with two abrupt interfaces on GaSb(001), and has no native oxide, interlayer, hydrogen or fixed charge. Both of the channel's faces end in Ga. The insulator has just enough extra anions to take the electrons of the faces' cut bonds. The insulator was melted and quenched between the faces by the learned potential PET-MAD, with every mass set to 25 u, under restraints that keep the channel whole, its back bonds free of anions, the anions apart and the film unpolarised. Then r²SCAN relaxed it for up to about eight steps at one k-point, with the channel's inner planes held, and lined up the two sides by the potentials at their atoms. The insulator's edges are medians over 6 cells of the glass alone, which PET-MAD quenched and r²SCAN relaxed. They are from PBE0 with 1/ε∞ of exact exchange, in one snapshot of PET-MAD's zero-point and 300 K vibrations. The channel's edges are HSE06's at r²SCAN's lattice, with the valence edge raised as spin–orbit coupling raises r²SCAN's. The code is our DFT code, but for the channel's lattice and spin–orbit shift and the glass's ε∞, which are VASP's.", "check_against_measurements": {"summary": "This method failed its check, against internal photoemission from one group on 12 channels and photoemission from seven groups on silicon. Between channels, a change in the insulator's conduction edge over the channel's valence edge was 0.68 eV off (root mean square), where 0.5 was allowed and predicting no change gives 0.70. A change of insulator was 0.69 eV off for electrons, against 0.64, and 0.87 for holes, against 0.92. Without silica, both were about twice as far off as predicting no change. Against internal photoemission, the conduction edges of insulators other than silica lay 0.5 eV too low on silicon, on average, and 0.5 eV too high on germanium. Barriers for holes were 0.7 eV too high on average, and Al₂O₃'s and HfO₂'s on silicon 0.9 to 2.3 eV too high. Nine of the alloy channels weren't compared, SiGe among them. The channel's gap, which the barrier for electrons subtracts, is unchecked, as are the density, the permittivity and the bonds.", "properties": {}}, "caveats": ["The potential feels no long-range field, and it sets where the ions near the interface end up, and so the interface's dipole. Melting eight pairs again in r²SCAN moved their mean barriers by up to 0.7 eV, and the standard errors leave that out.", "A stack has a gap if r²SCAN gives it over 0.3 eV at its one k-point. The others are averaged in, and the mean is unsound if they are the majority.", "By our own rule, a cell is partly crystallised if its cations' strongest Bragg peak is over half a perfect crystal's. Glassy ones have 0.15 to 0.4 of it, and some lie between.", "The hybrid's gaps of these glasses can miss those of real films by about 2 eV either way. Silica's is 9.9 eV against a measured 8.9 (Afanas'ev and Stesmans, 2000)."], "this_stack": {"electron_barrier_ev": -0.036, "hole_barrier_ev": 4.206, "r2scan_gap_at_one_k_point_ev": 0.387}, "mean_of_all_stacks": {"electron_barrier_ev": -0.024, "hole_barrier_ev": 4.194, "percent_with_a_gap": 70.0}, "partly_crystallised": false, "strongest_bragg_peak_of_the_cations": 0.247, "mean_atom_of_the_channel_faces": {"bonds_to_insulator_anions": 2.125, "bonds_to_insulator_cations": 0.0, "bonds_along_the_face": 0.0, "share_with_under_four_bonds": 0.0}, "largest_force_left_ev_angstrom": 0.057, "quench_ps": 14.7, "structure_from_learned_potential": {"lattice_angstrom": [[12.272, 0.0, 0.0], [0.0, 12.272, 0.0], [0.0, 0.0, 33.512]], "sites_fractional": [["Ga", 0.005, 0.9676, 0.4671], ["Ga", 0.2435, 0.2606, 0.4844], ["Ga", 0.9498, 0.4718, 0.4608], ["Ga", 0.2638, 0.6964, 0.4588], ["Ga", 0.4826, 0.9991, 0.4596], ["Ga", 0.7677, 0.2607, 0.4549], ["Ga", 0.5298, 0.5222, 0.4486], ["Ga", 0.7326, 0.7323, 0.4689], ["Sb", 0.1164, 0.3681, 0.4203], ["Sb", 0.3578, 0.1366, 0.4193], ["Sb", 0.1345, 0.853, 0.4182], ["Sb", 0.3822, 0.613, 0.4036], ["Sb", 0.6318, 0.3689, 0.4077], ["Sb", 0.8876, 0.1117, 0.4168], ["Sb", 0.6364, 0.886, 0.4174], ["Sb", 0.862, 0.6247, 0.414], ["Ga", 0.0014, 0.2487, 0.3695], ["Ga", 0.2487, 0.9973, 0.371], ["Ga", 0.9996, 0.7481, 0.3691], ["Ga", 0.2364, 0.4859, 0.3675], ["Ga", 0.4909, 0.2436, 0.3681], ["Ga", 0.7556, 0.0017, 0.3681], ["Ga", 0.511, 0.762, 0.3684], ["Ga", 0.7503, 0.5014, 0.3643], ["Sb", 0.125, 0.125, 0.3204], ["Sb", 0.375, 0.375, 0.3204], ["Sb", 0.125, 0.625, 0.3204], ["Sb", 0.375, 0.875, 0.3204], ["Sb", 0.625, 0.125, 0.3204], ["Sb", 0.875, 0.375, 0.3204], ["Sb", 0.625, 0.625, 0.3204], ["Sb", 0.875, 0.875, 0.3204], ["Ga", 0.0, 0.0, 0.2746], ["Ga", 0.25, 0.25, 0.2746], ["Ga", 0.0, 0.5, 0.2746], ["Ga", 0.25, 0.75, 0.2746], ["Ga", 0.5, 0.0, 0.2746], ["Ga", 0.75, 0.25, 0.2746], ["Ga", 0.5, 0.5, 0.2746], ["Ga", 0.75, 0.75, 0.2746], ["Sb", 0.125, 0.375, 0.2289], ["Sb", 0.375, 0.125, 0.2289], ["Sb", 0.125, 0.875, 0.2289], ["Sb", 0.375, 0.625, 0.2289], ["Sb", 0.625, 0.375, 0.2289], ["Sb", 0.875, 0.125, 0.2289], ["Sb", 0.625, 0.875, 0.2289], ["Sb", 0.875, 0.625, 0.2289], ["Ga", 0.0, 0.25, 0.1831], ["Ga", 0.25, 0.0, 0.1831], ["Ga", 0.0, 0.75, 0.1831], ["Ga", 0.25, 0.5, 0.1831], ["Ga", 0.5, 0.25, 0.1831], ["Ga", 0.75, 0.0, 0.1831], ["Ga", 0.5, 0.75, 0.1831], ["Ga", 0.75, 0.5, 0.1831], ["Sb", 0.125, 0.125, 0.1373], ["Sb", 0.375, 0.375, 0.1373], ["Sb", 0.125, 0.625, 0.1373], ["Sb", 0.375, 0.875, 0.1373], ["Sb", 0.625, 0.125, 0.1373], ["Sb", 0.875, 0.375, 0.1373], ["Sb", 0.625, 0.625, 0.1373], ["Sb", 0.875, 0.875, 0.1373], ["Ga", 0.0004, 0.0034, 0.0913], ["Ga", 0.2578, 0.2427, 0.0927], ["Ga", 0.0039, 0.497, 0.0911], ["Ga", 0.2541, 0.7471, 0.09], ["Ga", 0.5002, 0.0, 0.0888], ["Ga", 0.7566, 0.2462, 0.0883], ["Ga", 0.5014, 0.4999, 0.0917], ["Ga", 0.7493, 0.7525, 0.09], ["Sb", 0.1434, 0.3745, 0.0495], ["Sb", 0.3804, 0.1327, 0.0405], ["Sb", 0.1378, 0.8886, 0.0463], ["Sb", 0.3861, 0.6263, 0.0439], ["Sb", 0.6291, 0.384, 0.044], ["Sb", 0.8872, 0.1257, 0.0423], ["Sb", 0.6207, 0.8729, 0.0428], ["Sb", 0.8902, 0.6361, 0.0463], ["Ga", 0.0492, 0.2307, 0.0028], ["Ga", 0.232, 0.0309, 0.9938], ["Ga", 0.9817, 0.8035, 0.0038], ["Ga", 0.2762, 0.4846, 0.001], ["Ga", 0.4737, 0.2956, 0.9977], ["Ga", 0.7502, 0.9966, 0.9985], ["Ga", 0.5287, 0.7246, 0.9935], ["Ga", 0.7316, 0.5481, 0.005], ["Ga", 0.9638, 0.5324, 0.8612], ["O", 0.7027, 0.2402, 0.508], ["O", 0.7621, 0.8818, 0.5765], ["O", 0.0724, 0.4815, 0.6656], ["O", 0.46, 0.5961, 0.6399], ["Ga", 0.4915, 0.7645, 0.4955], ["O", 0.1637, 0.6358, 0.8068], ["Ga", 0.6509, 0.7682, 0.7355], ["O", 0.7283, 0.3656, 0.7181], ["Ga", 0.365, 0.1828, 0.5744], ["O", 0.3798, 0.553, 0.7583], ["O", 0.2031, 0.8518, 0.6219], ["Ga", 0.3824, 0.0371, 0.6978], ["Ga", 0.8406, 0.7796, 0.8535], ["O", 0.8559, 0.5422, 0.6891], ["O", 0.089, 0.5416, 0.8937], ["Ga", 0.1583, 0.2678, 0.6314], ["O", 0.9497, 0.5687, 0.5045], ["Ga", 0.758, 0.0418, 0.8881], ["Ga", 0.1331, 0.8805, 0.9237], ["Ga", 0.9109, 0.7461, 0.719], ["Ga", 0.0152, 0.9637, 0.7723], ["Ga", 0.9662, 0.9972, 0.8547], ["O", 0.1852, 0.5324, 0.9605], ["Ga", 0.3076, 0.6445, 0.7938], ["O", 0.0443, 0.0717, 0.7331], ["O", 0.4678, 0.336, 0.8821], ["Ga", 0.7203, 0.2025, 0.8134], ["Ga", 0.596, 0.1661, 0.5349], ["O", 0.4243, 0.8619, 0.4619], ["O", 0.8024, 0.4835, 0.7827], ["O", 0.8316, 0.2332, 0.776], ["Ga", 0.075, 0.5456, 0.775], ["Ga", 0.843, 0.6385, 0.6408], ["O", 0.4373, 0.7984, 0.8743], ["Ga", 0.9008, 0.3689, 0.781], ["Ga", 0.7844, 0.35, 0.5345], ["O", 0.5956, 0.5822, 0.8925], ["Ga", 0.675, 0.9301, 0.8035], ["Ga", 0.29, 0.7769, 0.5461], ["Ga", 0.0189, 0.0499, 0.6034], ["O", 0.861, 0.0987, 0.6053], ["O", 0.3256, 0.9226, 0.5447], ["O", 0.3482, 0.7873, 0.7824], ["O", 0.7789, 0.6923, 0.7397], ["Ga", 0.8621, 0.2691, 0.8845], ["O", 0.1249, 0.8581, 0.7776], ["O", 0.1197, 0.546, 0.556], ["Ga", 0.0412, 0.7511, 0.8033], ["O", 0.49, 0.3572, 0.7391], ["Ga", 0.3441, 0.4056, 0.7489], ["O", 0.4038, 0.1431, 0.7887], ["O", 0.6596, 0.1566, 0.8982], ["O", 0.6357, 0.1491, 0.7363], ["Ga", 0.5088, 0.1948, 0.8985], ["O", 0.5444, 0.4617, 0.575], ["O", 0.4163, 0.1804, 0.7052], ["Ga", 0.5014, 0.9659, 0.5589], ["Ga", 0.7199, 0.6128, 0.9188], ["Ga", 0.6813, 0.1997, 0.952], ["O", 0.2573, 0.6554, 0.6852], ["Ga", 0.6154, 0.5523, 0.5322], ["O", 0.531, 0.3265, 0.6557], ["Ga", 0.1543, 0.0675, 0.6941], ["Ga", 0.5918, 0.4108, 0.6994], ["Ga", 0.2232, 0.4772, 0.5225], ["O", 0.7545, 0.7114, 0.5259], ["O", 0.5111, 0.9645, 0.6941], ["O", 0.8026, 0.2812, 0.9369], ["O", 0.5792, 0.2469, 0.8074], ["Ga", 0.1117, 0.4138, 0.9266], ["O", 0.0178, 0.3565, 0.9674], ["Ga", 0.5996, 0.6272, 0.6488], ["Ga", 0.2131, 0.0251, 0.5295], ["Ga", 0.3586, 0.8348, 0.9209], ["O", 0.999, 0.6683, 0.7567], ["O", 0.2686, 0.9971, 0.7317], ["O", 0.6606, 0.4881, 0.6545], ["Ga", 0.2459, 0.7118, 0.6364], ["O", 0.542, 0.4567, 0.4984], ["Ga", 0.6483, 0.776, 0.5693], ["O", 0.1298, 0.1276, 0.9776], ["Ga", 0.8536, 0.2506, 0.6094], ["O", 0.6932, 0.9679, 0.6551], ["O", 0.5072, 0.0622, 0.5104], ["O", 0.9095, 0.3151, 0.5621], ["O", 0.8001, 0.5164, 0.9549], ["O", 0.5395, 0.6636, 0.5555], ["O", 0.1227, 0.3876, 0.6014], ["O", 0.7261, 0.0555, 0.8294], ["O", 0.2812, 0.164, 0.5283], ["Ga", 0.2641, 0.9064, 0.7745], ["Ga", 0.4417, 0.3943, 0.5332], ["Ga", 0.7301, 0.4737, 0.8324], ["Ga", 0.0633, 0.5307, 0.6079], ["O", 0.0031, 0.4529, 0.8114], ["Ga", 0.9376, 0.4195, 0.6807], ["O", 0.9841, 0.9157, 0.5823], ["O", 0.8092, 0.0944, 0.7021], ["Ga", 0.525, 0.5764, 0.7762], ["O", 0.4443, 0.7436, 0.9492], ["Ga", 0.0736, 0.7971, 0.5909], ["O", 0.7171, 0.3011, 0.5894], ["Ga", 0.8877, 0.402, 0.9465], ["O", 0.979, 0.3599, 0.7328], ["Ga", 0.4718, 0.7911, 0.8168], ["O", 0.2633, 0.9378, 0.9472], ["Ga", 0.4317, 0.5859, 0.587], ["O", 0.1668, 0.4729, 0.741], ["O", 0.4384, 0.0795, 0.8804], ["O", 0.5888, 0.4799, 0.8148], ["Ga", 0.6169, 0.3895, 0.6145], ["O", 0.7117, 0.8081, 0.83], ["O", 0.4332, 0.6357, 0.8276], ["O", 0.6239, 0.0669, 0.575], ["O", 0.046, 0.0643, 0.8145], ["O", 0.6808, 0.1326, 0.9985], ["O", 0.8458, 0.8633, 0.9927], ["O", 0.355, 0.6997, 0.5054], ["Ga", 0.5703, 0.8768, 0.6536], ["O", 0.2735, 0.0465, 0.6596], ["O", 0.1421, 0.7809, 0.5385], ["O", 0.7507, 0.496, 0.5413], ["Ga", 0.6657, 0.0211, 0.7075], ["Ga", 0.7718, 0.227, 0.7232], ["O", 0.4834, 0.2584, 0.5543], ["Ga", 0.8823, 0.8548, 0.5449], ["O", 0.3651, 0.3738, 0.8071], ["O", 0.9081, 0.5475, 0.6025], ["O", 0.0997, 0.9746, 0.8829], ["Ga", 0.071, 0.6514, 0.5212], ["O", 0.222, 0.7608, 0.9089], ["Ga", 0.278, 0.977, 0.61], ["O", 0.1029, 0.6731, 0.6212], ["O", 0.9066, 0.7523, 0.6653], ["Ga", 0.125, 0.3189, 0.7276], ["O", 0.534, 0.2445, 0.9505], ["Ga", 0.5013, 0.364, 0.8286], ["O", 0.5717, 0.8564, 0.5277], ["O", 0.23, 0.3423, 0.9111], ["O", 0.3093, 0.2541, 0.6204], ["O", 0.1339, 0.3416, 0.5156], ["O", 0.0093, 0.8296, 0.9475], ["Ga", 0.2061, 0.5211, 0.6888], ["O", 0.8086, 0.5419, 0.8704], ["O", 0.3842, 0.4016, 0.9724], ["O", 0.9274, 0.8952, 0.731], ["O", 0.6079, 0.5452, 0.7294], ["O", 0.8979, 0.8925, 0.4934], ["Ga", 0.3605, 0.4058, 0.9154], ["O", 0.9536, 0.722, 0.5577], ["O", 0.7731, 0.3228, 0.8442], ["O", 0.3061, 0.401, 0.6913], ["O", 0.6471, 0.6431, 0.9748], ["O", 0.8886, 0.1247, 0.8781], ["O", 0.0529, 0.1991, 0.5998], ["O", 0.0383, 0.0209, 0.6581], ["Ga", 0.7603, 0.5386, 0.7327], ["O", 0.6015, 0.7524, 0.6832], ["O", 0.887, 0.296, 0.6591], ["Ga", 0.1764, 0.0573, 0.8447], ["Ga", 0.8495, 0.8587, 0.9366], ["O", 0.9556, 0.3868, 0.8943], ["O", 0.537, 0.8566, 0.6022], ["O", 0.289, 0.9742, 0.8238], ["O", 0.7102, 0.6768, 0.6138], ["O", 0.1052, 0.0472, 0.495], ["O", 0.7509, 0.9811, 0.9404], ["Ga", 0.4271, 0.0408, 0.829], ["O", 0.8528, 0.3663, 0.4814], ["O", 0.8625, 0.9181, 0.8826], ["O", 0.3496, 0.5556, 0.9016], ["Ga", 0.858, 0.6022, 0.5487], ["O", 0.522, 0.9349, 0.8106], ["Ga", 0.3892, 0.2889, 0.6672], ["O", 0.3282, 0.6995, 0.5904], ["Ga", 0.4664, 0.6469, 0.8854], ["Ga", 0.7394, 0.0105, 0.6036], ["Ga", 0.2109, 0.6131, 0.9142], ["O", 0.4086, 0.0498, 0.5954], ["O", 0.8028, 0.7357, 0.9091], ["Ga", 0.2921, 0.2403, 0.8065], ["O", 0.5614, 0.7235, 0.7762], ["O", 0.9433, 0.876, 0.8147], ["Ga", 0.5045, 0.2101, 0.7535], ["O", 0.3296, 0.3828, 0.4938], ["O", 0.685, 0.9145, 0.7475], ["Ga", 0.9344, 0.0159, 0.6974], ["O", 0.1438, 0.2271, 0.684], ["O", 0.2406, 0.28, 0.7573], ["Ga", 0.057, 0.3093, 0.5596], ["O", 0.9604, 0.6833, 0.8441], ["O", 0.3429, 0.4867, 0.5589], ["O", 0.5918, 0.6526, 0.4755], ["O", 0.2235, 0.1931, 0.849], ["O", 0.1667, 0.0387, 0.5818], ["O", 0.1745, 0.5916, 0.4841]]}, "structure_after_r2scan": {"lattice_angstrom": [[12.272, 0.0, 0.0], [0.0, 12.272, 0.0], [0.0, 0.0, 33.512]], "sites_fractional": [["Ga", 0.9965, 0.9684, 0.4652], ["Ga", 0.2285, 0.2637, 0.4813], ["Ga", 0.9421, 0.4716, 0.459], ["Ga", 0.2543, 0.6982, 0.4567], ["Ga", 0.4767, 0.9983, 0.4568], ["Ga", 0.7603, 0.2595, 0.4534], ["Ga", 0.5231, 0.5217, 0.4463], ["Ga", 0.7243, 0.7339, 0.4665], ["Sb", 0.1085, 0.3673, 0.42], ["Sb", 0.3529, 0.1382, 0.4186], ["Sb", 0.1291, 0.8534, 0.4178], ["Sb", 0.3769, 0.6153, 0.4027], ["Sb", 0.6275, 0.3696, 0.4066], ["Sb", 0.8835, 0.1127, 0.4167], ["Sb", 0.6348, 0.8896, 0.4171], ["Sb", 0.8564, 0.6258, 0.4138], ["Ga", 0.998, 0.2462, 0.3684], ["Ga", 0.2471, 0.9966, 0.3705], ["Ga", 0.9975, 0.7468, 0.3684], ["Ga", 0.2346, 0.4838, 0.3671], ["Ga", 0.488, 0.2413, 0.3674], ["Ga", 0.7558, 0.0022, 0.367], ["Ga", 0.5101, 0.762, 0.368], ["Ga", 0.7493, 0.5004, 0.3637], ["Sb", 0.125, 0.125, 0.3204], ["Sb", 0.375, 0.375, 0.3204], ["Sb", 0.125, 0.625, 0.3204], ["Sb", 0.375, 0.875, 0.3204], ["Sb", 0.625, 0.125, 0.3204], ["Sb", 0.875, 0.375, 0.3204], ["Sb", 0.625, 0.625, 0.3204], ["Sb", 0.875, 0.875, 0.3204], ["Ga", 0.0, 0.0, 0.2746], ["Ga", 0.25, 0.25, 0.2746], ["Ga", 0.0, 0.5, 0.2746], ["Ga", 0.25, 0.75, 0.2746], ["Ga", 0.5, 0.0, 0.2746], ["Ga", 0.75, 0.25, 0.2746], ["Ga", 0.5, 0.5, 0.2746], ["Ga", 0.75, 0.75, 0.2746], ["Sb", 0.125, 0.375, 0.2289], ["Sb", 0.375, 0.125, 0.2289], ["Sb", 0.125, 0.875, 0.2289], ["Sb", 0.375, 0.625, 0.2289], ["Sb", 0.625, 0.375, 0.2289], ["Sb", 0.875, 0.125, 0.2289], ["Sb", 0.625, 0.875, 0.2289], ["Sb", 0.875, 0.625, 0.2289], ["Ga", 0.0, 0.25, 0.1831], ["Ga", 0.25, 0.0, 0.1831], ["Ga", 0.0, 0.75, 0.1831], ["Ga", 0.25, 0.5, 0.1831], ["Ga", 0.5, 0.25, 0.1831], ["Ga", 0.75, 0.0, 0.1831], ["Ga", 0.5, 0.75, 0.1831], ["Ga", 0.75, 0.5, 0.1831], ["Sb", 0.125, 0.125, 0.1373], ["Sb", 0.375, 0.375, 0.1373], ["Sb", 0.125, 0.625, 0.1373], ["Sb", 0.375, 0.875, 0.1373], ["Sb", 0.625, 0.125, 0.1373], ["Sb", 0.875, 0.375, 0.1373], ["Sb", 0.625, 0.625, 0.1373], ["Sb", 0.875, 0.875, 0.1373], ["Ga", 0.9987, 0.0059, 0.0913], ["Ga", 0.2572, 0.2429, 0.0923], ["Ga", 0.0021, 0.4987, 0.0911], ["Ga", 0.251, 0.7503, 0.0901], ["Ga", 0.4991, 0.9994, 0.0887], ["Ga", 0.753, 0.2489, 0.0884], ["Ga", 0.4991, 0.5018, 0.0912], ["Ga", 0.7479, 0.753, 0.0902], ["Sb", 0.1394, 0.3741, 0.049], ["Sb", 0.3766, 0.1316, 0.0392], ["Sb", 0.1323, 0.8888, 0.0447], ["Sb", 0.3803, 0.628, 0.0431], ["Sb", 0.6237, 0.3841, 0.042], ["Sb", 0.8834, 0.1279, 0.0419], ["Sb", 0.6182, 0.8721, 0.0419], ["Sb", 0.8854, 0.6349, 0.0448], ["Ga", 0.0436, 0.2325, 0.0024], ["Ga", 0.2238, 0.0344, 0.9936], ["Ga", 0.973, 0.8035, 0.0036], ["Ga", 0.2684, 0.4865, 0.0011], ["Ga", 0.4647, 0.2967, 0.9972], ["Ga", 0.7452, 0.001, 0.999], ["Ga", 0.5201, 0.7253, 0.9928], ["Ga", 0.7248, 0.5484, 0.0043], ["Ga", 0.9512, 0.5349, 0.8609], ["O", 0.6913, 0.2416, 0.5063], ["O", 0.7479, 0.8837, 0.575], ["O", 0.0566, 0.4857, 0.6645], ["O", 0.4457, 0.5974, 0.6379], ["Ga", 0.4822, 0.7658, 0.4919], ["O", 0.1483, 0.6397, 0.8053], ["Ga", 0.6331, 0.7705, 0.734], ["O", 0.7137, 0.3636, 0.7149], ["Ga", 0.3507, 0.1865, 0.5728], ["O", 0.3641, 0.5548, 0.7581], ["O", 0.1926, 0.8537, 0.6208], ["Ga", 0.3655, 0.0407, 0.6967], ["Ga", 0.8246, 0.7784, 0.8542], ["O", 0.8396, 0.5427, 0.6878], ["O", 0.0765, 0.5444, 0.8933], ["Ga", 0.1422, 0.2697, 0.63], ["O", 0.941, 0.5675, 0.5032], ["Ga", 0.7471, 0.0427, 0.8874], ["Ga", 0.1234, 0.8831, 0.9232], ["Ga", 0.895, 0.7498, 0.7177], ["Ga", 0.0015, 0.9665, 0.7707], ["Ga", 0.9542, 0.9984, 0.8531], ["O", 0.1755, 0.5344, 0.9604], ["Ga", 0.2936, 0.6463, 0.7943], ["O", 0.0279, 0.0751, 0.7316], ["O", 0.4554, 0.3383, 0.8812], ["Ga", 0.7051, 0.2044, 0.8144], ["Ga", 0.5833, 0.1674, 0.5328], ["O", 0.4156, 0.8621, 0.4583], ["O", 0.7849, 0.4841, 0.7809], ["O", 0.8148, 0.2363, 0.776], ["Ga", 0.0588, 0.5506, 0.7739], ["Ga", 0.828, 0.64, 0.6391], ["O", 0.4239, 0.8029, 0.8732], ["Ga", 0.8856, 0.372, 0.78], ["Ga", 0.7731, 0.3531, 0.5317], ["O", 0.5863, 0.5886, 0.8907], ["Ga", 0.661, 0.9311, 0.8023], ["Ga", 0.281, 0.78, 0.5434], ["Ga", 0.0041, 0.0505, 0.6014], ["O", 0.8461, 0.101, 0.6037], ["O", 0.3167, 0.9255, 0.541], ["O", 0.3333, 0.7888, 0.7818], ["O", 0.762, 0.6956, 0.7375], ["Ga", 0.8494, 0.271, 0.8833], ["O", 0.1106, 0.8599, 0.7751], ["O", 0.1094, 0.5492, 0.5551], ["Ga", 0.0256, 0.7558, 0.8023], ["O", 0.475, 0.3595, 0.7372], ["Ga", 0.3297, 0.4081, 0.7479], ["O", 0.3892, 0.1448, 0.7869], ["O", 0.648, 0.1571, 0.897], ["O", 0.6178, 0.1492, 0.7348], ["Ga", 0.4976, 0.1968, 0.8979], ["O", 0.5314, 0.4635, 0.5732], ["O", 0.4, 0.1837, 0.7038], ["Ga", 0.4846, 0.9681, 0.556], ["Ga", 0.7071, 0.616, 0.9198], ["Ga", 0.6699, 0.2011, 0.9514], ["O", 0.2456, 0.6554, 0.6825], ["Ga", 0.6019, 0.5523, 0.53], ["O", 0.5147, 0.3298, 0.6541], ["Ga", 0.1379, 0.0714, 0.6928], ["Ga", 0.5775, 0.4128, 0.6979], ["Ga", 0.2113, 0.4793, 0.5209], ["O", 0.7487, 0.7193, 0.5239], ["O", 0.494, 0.9683, 0.6917], ["O", 0.7909, 0.2822, 0.9355], ["O", 0.5652, 0.2499, 0.8057], ["Ga", 0.1023, 0.4177, 0.9271], ["O", 0.0076, 0.3582, 0.966], ["Ga", 0.5841, 0.6309, 0.6474], ["Ga", 0.2029, 0.0284, 0.5272], ["Ga", 0.3477, 0.837, 0.9207], ["O", 0.9822, 0.673, 0.7559], ["O", 0.2525, 0.9998, 0.7306], ["O", 0.6441, 0.4914, 0.6533], ["Ga", 0.2337, 0.7131, 0.6339], ["O", 0.5296, 0.4566, 0.4964], ["Ga", 0.6338, 0.7795, 0.5674], ["O", 0.1216, 0.1291, 0.976], ["Ga", 0.8377, 0.2531, 0.6074], ["O", 0.677, 0.9704, 0.6533], ["O", 0.4956, 0.0635, 0.5081], ["O", 0.8955, 0.3143, 0.5602], ["O", 0.7907, 0.5179, 0.9534], ["O", 0.5303, 0.6644, 0.5543], ["O", 0.1052, 0.3896, 0.6006], ["O", 0.7108, 0.0564, 0.8281], ["O", 0.2665, 0.1689, 0.527], ["Ga", 0.2496, 0.908, 0.7734], ["Ga", 0.4285, 0.3948, 0.5309], ["Ga", 0.7158, 0.4775, 0.8318], ["Ga", 0.0492, 0.5339, 0.6063], ["O", 0.9864, 0.4577, 0.8099], ["Ga", 0.9225, 0.421, 0.6793], ["O", 0.9675, 0.9158, 0.5814], ["O", 0.7929, 0.0966, 0.7011], ["Ga", 0.5098, 0.5782, 0.7759], ["O", 0.4403, 0.7433, 0.9459], ["Ga", 0.0619, 0.8003, 0.5886], ["O", 0.7029, 0.3055, 0.5884], ["Ga", 0.8768, 0.4023, 0.9455], ["O", 0.9629, 0.3611, 0.7317], ["Ga", 0.4571, 0.7923, 0.8164], ["O", 0.2547, 0.9412, 0.9454], ["Ga", 0.4195, 0.5877, 0.5849], ["O", 0.1487, 0.4771, 0.7395], ["O", 0.4264, 0.0835, 0.8784], ["O", 0.5746, 0.4818, 0.8138], ["Ga", 0.6015, 0.3921, 0.6131], ["O", 0.6998, 0.8089, 0.8281], ["O", 0.4191, 0.638, 0.8275], ["O", 0.6088, 0.0691, 0.5735], ["O", 0.0359, 0.0657, 0.8131], ["O", 0.6664, 0.1308, 0.9969], ["O", 0.8383, 0.8649, 0.9922], ["O", 0.3466, 0.7016, 0.5033], ["Ga", 0.5537, 0.8801, 0.6516], ["O", 0.257, 0.0507, 0.6584], ["O", 0.1326, 0.7833, 0.5371], ["O", 0.7389, 0.4995, 0.5382], ["Ga", 0.6494, 0.0222, 0.7057], ["Ga", 0.7532, 0.2259, 0.7243], ["O", 0.4702, 0.2597, 0.5525], ["Ga", 0.8669, 0.8536, 0.5425], ["O", 0.3531, 0.3738, 0.8055], ["O", 0.8943, 0.5516, 0.6005], ["O", 0.0876, 0.9742, 0.8815], ["Ga", 0.0611, 0.6531, 0.5196], ["O", 0.2119, 0.7623, 0.9087], ["Ga", 0.2632, 0.9807, 0.609], ["O", 0.0899, 0.6762, 0.6195], ["O", 0.8913, 0.7527, 0.6641], ["Ga", 0.1093, 0.3231, 0.7263], ["O", 0.5232, 0.2472, 0.9492], ["Ga", 0.4877, 0.3661, 0.8282], ["O", 0.5574, 0.8577, 0.5258], ["O", 0.2189, 0.3481, 0.9089], ["O", 0.2939, 0.2572, 0.6192], ["O", 0.1215, 0.3452, 0.5148], ["O", 0.9998, 0.8324, 0.9465], ["Ga", 0.1902, 0.5238, 0.6876], ["O", 0.7968, 0.548, 0.8682], ["O", 0.3747, 0.4029, 0.9716], ["O", 0.9127, 0.8985, 0.7289], ["O", 0.5926, 0.5459, 0.7288], ["O", 0.8878, 0.8975, 0.492], ["Ga", 0.3503, 0.4087, 0.9153], ["O", 0.9441, 0.7237, 0.5553], ["O", 0.7563, 0.3259, 0.844], ["O", 0.2903, 0.4034, 0.6905], ["O", 0.6389, 0.6435, 0.974], ["O", 0.8752, 0.127, 0.8747], ["O", 0.0431, 0.1981, 0.597], ["O", 0.0231, 0.0251, 0.6566], ["Ga", 0.7448, 0.5422, 0.7315], ["O", 0.5837, 0.7558, 0.6818], ["O", 0.8803, 0.2982, 0.6559], ["Ga", 0.1643, 0.0589, 0.8444], ["Ga", 0.8417, 0.8619, 0.9364], ["O", 0.9411, 0.3895, 0.8925], ["O", 0.5215, 0.8595, 0.6002], ["O", 0.2763, 0.9766, 0.8224], ["O", 0.6955, 0.6806, 0.613], ["O", 0.0969, 0.0502, 0.4921], ["O", 0.7464, 0.9854, 0.9395], ["Ga", 0.4145, 0.043, 0.8274], ["O", 0.844, 0.3664, 0.4795], ["O", 0.8514, 0.9183, 0.8809], ["O", 0.3392, 0.559, 0.9012], ["Ga", 0.8473, 0.6047, 0.5459], ["O", 0.508, 0.936, 0.8091], ["Ga", 0.3733, 0.292, 0.6657], ["O", 0.3163, 0.7015, 0.588], ["Ga", 0.4559, 0.6539, 0.8881], ["Ga", 0.7243, 0.0126, 0.6016], ["Ga", 0.1997, 0.6148, 0.914], ["O", 0.3923, 0.0528, 0.5936], ["O", 0.789, 0.7394, 0.9091], ["Ga", 0.2777, 0.2421, 0.8053], ["O", 0.5462, 0.7249, 0.7751], ["O", 0.9299, 0.881, 0.8122], ["Ga", 0.489, 0.2133, 0.7521], ["O", 0.3165, 0.3843, 0.492], ["O", 0.6671, 0.9164, 0.746], ["Ga", 0.9189, 0.0198, 0.6957], ["O", 0.1284, 0.231, 0.6829], ["O", 0.2233, 0.2849, 0.7569], ["Ga", 0.0432, 0.3111, 0.558], ["O", 0.9473, 0.6875, 0.8435], ["O", 0.3309, 0.4881, 0.5572], ["O", 0.585, 0.653, 0.4745], ["O", 0.2104, 0.1949, 0.848], ["O", 0.1515, 0.0336, 0.5792], ["O", 0.1652, 0.5941, 0.483]]}, "definitions": "The barrier for holes is the channel's valence edge less the insulator's, and that for electrons is the insulator's conduction edge less the channel's. By our own rule, the glass's valence edge passes over one filled level for every 20 anions, which in oxides usually puts it 0.2 to 0.7 eV under the highest, and with nitrogen can put it further. Its conduction edge passes over up to as many empty levels that are spread over fewer than ten atoms.", "run_times": ["r²SCAN and HSE06 on the channel's crystal in our DFT code (8 atoms): 64 s on 16 vCPUs (AMD EPYC).", "melt, quench and vibrations of the glass with PET-MAD, 6 runs (125 atoms): 2,142 to 2,286 s each on 4 vCPUs (AMD EPYC).", "r²SCAN relaxation of the glass in our DFT code, 6 runs (125 atoms): 135 to 645 s each on 16 vCPUs (AMD EPYC, Intel Xeon).", "levels of the glass in our DFT code, once with HSE06 and twice with dielectric-dependent PBE0, 6 runs (125 atoms): 434 to 827 s each on 16 vCPUs (AMD EPYC).", "melt and quench of the insulator on the channel with PET-MAD, 10 runs (285 atoms): 705 to 1,289 s each on 16 vCPUs (AMD EPYC, Intel Xeon).", "r²SCAN relaxation of the stack in our DFT code, 10 runs (285 atoms): 367 to 1,339 s each on 16 vCPUs (AMD EPYC, Intel Xeon)."]}